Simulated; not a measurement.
{"formula": "HfO2", "space_group": "Pca2_1", "property": "point defect", "of": {"defect": "Ta on Hf's site"}, "method": {"name": "HSE06 supercell at one k-point, with the atoms relaxed from where r²SCAN left them after a search in PBEsol, and corrected for its size, with r²SCAN's changes of energy in a larger supercell of 192 atoms", "program": "VASP 6.6.1, with our DFT code for the band gap and the permittivities, and pydefect 0.10.1 for the correction", "known_error": "Twenty donors' levels were 0.13 eV from measured ones on average, but the eight deeper than 0.1 eV were 0.3 off and the worst 1.2; those tests had no larger supercell and no relaxation in the hybrid."}, "notes": ["Charges from +1 to −3 were calculated, in a supercell of 96 atoms whose images lie 10.5 Å apart. There, at one mean-value k-point, away from Γ, VASP relaxed 41 defect structures with PBEsol, and then, with r²SCAN, the best at each charge that the defect held. A relaxation stops, often at its first step in the second functional, once it is predicted to gain under 4 meV more in the first or 8 meV in the second, and that gain is counted. One that runs out of steps may have up to 50 meV left. The size correction (after Kumagai and Oba) uses a static permittivity of 19 to 24 by axis.", "VASP then relaxed the perfect cell and five of the defect's structures in HSE06, on the same lattice. The perfect cell's atoms moved by up to 0.01 Å, which gained 0.02 eV, and the defect's structures were given the same moves beforehand. The valence-band top is the perfect cell's highest level, moved by r²SCAN's step from its k-point to the true top, and the gap of 6.1 eV is HSE06's by our DFT code. These values leave out spin–orbit coupling, which narrows the ground state's gap by 0.05 eV.", "Where Ta has a partly filled d or f shell, its levels are less sure, since its starting structures and spins are r²SCAN's, and a hybrid too can misplace such a shell.", "Each charge's spin was chosen in PBEsol, at a k-point that splits degenerate levels, so a higher one may be the true one. Only the nearest neighbours are listed, so longer bonds may be left out.", "The remaining notes are on the crystal's structure and ground state.", "The gap in r²SCAN is typically 20 to 30% too narrow, by our tests."], "caution": "Some of these results are doubtful; see the notes after them.", "values": {"host_band_gap_eV": 6.08, "stable_charges": [1, 0, -1, -3], "further_charges_may_be_stable": true, "transition_levels": [{"charges": "+1/0", "above_valence_band_eV": 4.57, "below_conduction_band_eV": 1.51}, {"charges": "0/-1", "above_valence_band_eV": 5.02, "below_conduction_band_eV": 1.06}, {"charges": "-1/-3", "above_valence_band_eV": 5.3, "below_conduction_band_eV": 0.79}], "capture_of_a_carrier": {"charge_before": 0, "captures": "hole", "zero_phonon_line_eV": 4.57, "relaxation_energy_eV": 0.94, "mean_phonon_energy_meV": 77, "huang_rhys_factor": 12.3, "classical_barrier_to_nonradiative_capture_eV": 3.48, "emission_peak_if_radiative_eV": 3.63, "emission_width_at_300_K_eV": 0.67}}, "structure": {"cell": {"a": 5.247, "b": 5.031, "c": 5.06}, "sites": [["Hf", "4a", 0.0325, 0.233, 0], ["O", "4a", 0.133, 0.43, 0.3602], ["O", "4a", 0.2321, 0.9611, 0.7499]], "relaxed_in": "r²SCAN", "starting_structure": "a calculated one from the Materials Project"}, "ground_state": {"method": "r²SCAN", "program": "our DFT code", "energy_above_hull_meV_per_atom": 20, "magnetic_order": "none"}, "notes_on_the_results": {"notes": ["With r²SCAN, VASP also relaxed the states that are stable or nearly so in a larger supercell, of 192 atoms whose images lie 14.3 Å apart, and corrected them likewise. That changed their energies by −0.01 eV at +1, 0.00 eV at 0, +0.01 eV at −1, 0.00 eV at −2 and +0.08 eV at −3. HSE06 wasn't run in that cell, and its energies at those charges are given the same changes.", "As the Fermi level rises through the gap, the defect's charge goes from +1 to 0, then −1, then −3. (+1/0) lies 4.57 eV above the valence-band top and 1.51 eV below the conduction-band bottom. (0/−1) lies 5.02 eV above the valence-band top and 1.06 eV below the conduction-band bottom. (−1/−3) lies 5.30 eV above the valence-band top and 0.79 eV below the conduction-band bottom. It takes more than one electron at once, but there the charge −2 lies 0.07 eV higher, so near that a negative U isn't shown.", "Counting from the valence-band top, the study from r²SCAN's energies, in the same gap, has (+1/0) at 4.60 eV; (0/−1) at 4.93 eV; (−1/−3) at 5.20 eV.", "At a charge of +1, it has 7 O at 1.92 to 2.21 Å, where Hf had 7 O at 2.03 to 2.25 Å. At a charge of 0, with one unpaired electron and 87% of the atoms' spin on one Ta, it has 7 O at 2.02 to 2.27 Å, where Hf had 7 O at 2.03 to 2.25 Å. At a charge of −1, with two unpaired electrons and 84% of the atoms' spin on one Ta, it has 7 O at 2.12 to 2.32 Å, where Hf had 7 O at 2.03 to 2.25 Å. At a charge of −3, it has 5 O at 2.03 to 2.24 Å, where Hf had 7 O at 2.03 to 2.25 Å (of which 2 O are now 3.03 to 3.15 Å away), and lies 0.7 Å off the site, and one O atom has moved 0.9 Å away from the defect's site.", "The defect's own relaxation in HSE06 gained 0.01 eV at +1, 0.02 eV at 0, 0.02 eV at −1, 0.01 eV at −2 and 0.02 eV at −3.", "At a charge of 0 the defect can capture a hole from the valence-band top, which frees 4.57 eV. The atoms then move, by 1.6 amu^½ Å in mass-weighted distance, and give 0.94 eV to phonons, so the emission peaks at 3.63 eV. Of that relaxation, 0.34 eV is the correction for the cell's size, mostly for the ions' polarisation beyond it. The motion and its forces are only those within the cell. By the forces that set off that motion, the phonons' mean energy is 77 meV, and so the Huang–Rhys factor is 12. That makes the band 0.63 eV wide at half its height in the cold, and 0.67 eV at 300 K. The two states' parabolas cross 3.5 eV up, which is the classical barrier to capture without light. Any error in HSE06's gap passes into these energies. Stiff modes rule the phonons' mean energy, so the Huang–Rhys factor is a lower bound. In our one test, HSE06 put the emission of C in GaN 0.6 eV too low.", "HSE06 often makes so wide a gap too narrow, by a few tenths of an eV or, in the widest, by over 2 eV, so levels may lie further from one edge or both than is given, and one just inside the true gap may be missed.", "The remaining notes are on the crystal's structure and ground state.", "The crystal lies 20 meV per atom above another structure of this formula, a measured one (COD 1528988) in space group P2_1/c."]}, "run_times": {"this_property": ["Our DFT code, r²SCAN single point (12 atoms, 96 k-points): 13 s on 4 vCPUs (AMD EPYC).", "Our DFT code, HSE06 single point with band energies (12 atoms, 36 k-points, bands at 10 k-points): 60 s on 16 vCPUs (AMD EPYC).", "Our DFT code, r²SCAN single point with band energies (12 atoms, 128 k-points, bands at 4 k-points): 17 s on 4 vCPUs (AMD EPYC).", "Our DFT code, r²SCAN DFPT Γ-point phonons, permittivity and Born charges with their ground state (12 atoms, 96 k-points, further k-points of its own for the field's response): 32 s on 16 vCPUs (AMD EPYC).", "pydefect, finite-size charge corrections, 52 runs: 2 to 4 s each on 4 vCPUs, summing to 1.9 min.", "Its runs, timed or not, include those on the perfect crystal, and the semilocal search for the defect's structures."]}}